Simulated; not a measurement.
{"material": "amorphous Sc₀.₉Hf₀.₁O₁.₅₅ on InP", "family": "amorphous insulators on silicon, germanium and other cubic channels", "design": {"channel": "InP", "host": "Sc", "guest": "Hf", "share": 0.1, "nitrogen": 0}, "what": "one cell of amorphous Sc₀.₉Hf₀.₁O₁.₅₅", "formula": "Hf4Sc36O62", "method": "Quenched from the melt with the learned potential PET-MAD, which also gave the vibrations, and relaxed with its cell in r²SCAN (our DFT code). The gap with vibrations is from one snapshot, so its difference from the gap at rest is noisy. A gap is at Γ. It passes over one filled level for every 20 anions, and up to as many empty ones that are spread over fewer than ten atoms. Our DFT code is version 0.2.0, and VASP is version 6.6.1, in our patched build r10. PET-MAD gives forces in two ways, as the gradient of its energy and by a quicker direct prediction, which needn't agree with it. This cell was quenched with the gradient, and the glasses in the method's own check against measurements with the direct forces. The optical permittivity is from r²SCAN in VASP.", "check_against_measurements": {"summary": "This method failed its check, against internal photoemission from one group on 12 channels and photoemission from seven groups on silicon. Between channels, a change in the insulator's conduction edge over the channel's valence edge was 0.68 eV off (root mean square), where 0.5 was allowed and predicting no change gives 0.70. A change of insulator was 0.69 eV off for electrons, against 0.64, and 0.87 for holes, against 0.92. Without silica, both were about twice as far off as predicting no change. Against internal photoemission, the conduction edges of insulators other than silica lay 0.5 eV too low on silicon, on average, and 0.5 eV too high on germanium. Barriers for holes were 0.7 eV too high on average, and Al₂O₃'s and HfO₂'s on silicon 0.9 to 2.3 eV too high. Nine of the alloy channels weren't compared, SiGe among them. The channel's gap, which the barrier for electrons subtracts, is unchecked, as are the density, the permittivity and the bonds.", "properties": {}}, "caveats": ["By our own rule, a cell is partly crystallised if its cations' strongest Bragg peak is over half a perfect crystal's. Glassy ones have 0.15 to 0.4 of it, and some lie between.", "The hybrid's gaps of these glasses can miss those of real films by about 2 eV either way. Silica's is 9.9 eV against a measured 8.9 (Afanas'ev and Stesmans, 2000)."], "quench_ps": 13.8, "partly_crystallised": false, "density_g_cm3": 4.209, "optical_permittivity_zz": 4.089, "gap_ev": {"r2scan": 4.295, "hse06": 5.454, "dielectric_dependent_pbe0": 6.157, "dielectric_dependent_pbe0_with_vibrations": 5.984}, "cations": {"Hf": {"anions_around": 6.5, "median_bond_angstrom": 2.129}, "Sc": {"anions_around": 5.667, "median_bond_angstrom": 2.097}}, "largest_force_left_ev_angstrom": 0.023, "structure_from_learned_potential": {"lattice_angstrom": [[10.906, 0.0, 0.0], [0.0, 10.906, 0.0], [0.0, 0.0, 10.906]], "sites_fractional": [["Sc", 0.6855, 0.4215, 0.051], ["O", 0.3056, 0.2246, 0.0765], ["Sc", 0.9789, 0.7951, 0.7341], ["O", 0.906, 0.9683, 0.3851], ["Sc", 0.5816, 0.3037, 0.7428], ["O", 0.9871, 0.2674, 0.3858], ["O", 0.4045, 0.1445, 0.5582], ["O", 0.5931, 0.4336, 0.891], ["O", 0.0552, 0.783, 0.171], ["Sc", 0.228, 0.8314, 0.2469], ["Hf", 0.7896, 0.0923, 0.7356], ["Sc", 0.132, 0.4088, 0.0486], ["O", 0.5698, 0.0342, 0.1141], ["O", 0.858, 0.6969, 0.8559], ["Sc", 0.214, 0.6482, 0.5484], ["O", 0.3756, 0.9055, 0.665], ["O", 0.3554, 0.8985, 0.3857], ["Sc", 0.9426, 0.3801, 0.2506], ["Sc", 0.0619, 0.9267, 0.4906], ["O", 0.9142, 0.4784, 0.6479], ["O", 0.9695, 0.3632, 0.9499], ["O", 0.5489, 0.2918, 0.1054], ["Sc", 0.4601, 0.8156, 0.5344], ["Sc", 0.4062, 0.3901, 0.9712], ["Sc", 0.3937, 0.0839, 0.7339], ["O", 0.5931, 0.7697, 0.9352], ["Sc", 0.9304, 0.1869, 0.0258], ["Sc", 0.4822, 0.6842, 0.0743], ["O", 0.2304, 0.6093, 0.7279], ["O", 0.9264, 0.4999, 0.4107], ["O", 0.7229, 0.1874, 0.3667], ["O", 0.6608, 0.5692, 0.4057], ["O", 0.0532, 0.029, 0.0678], ["O", 0.1695, 0.6905, 0.3667], ["Sc", 0.2495, 0.4242, 0.709], ["Hf", 0.5217, 0.4885, 0.4995], ["O", 0.1859, 0.471, 0.5288], ["Hf", 0.8049, 0.5831, 0.5338], ["Sc", 0.2929, 0.0791, 0.4316], ["Sc", 0.532, 0.5683, 0.7773], ["Sc", 0.4331, 0.1098, 0.0131], ["O", 0.1327, 0.9821, 0.3156], ["Sc", 0.9224, 0.3399, 0.7795], ["O", 0.9457, 0.1388, 0.8455], ["O", 0.2413, 0.4243, 0.8951], ["Sc", 0.227, 0.6373, 0.9057], ["Sc", 0.4962, 0.94, 0.267], ["Sc", 0.0257, 0.3783, 0.5299], ["Sc", 0.8752, 0.1443, 0.4523], ["O", 0.6606, 0.5302, 0.643], ["O", 0.7506, 0.2633, 0.8078], ["O", 0.5943, 0.3171, 0.5407], ["O", 0.2572, 0.2137, 0.32], ["O", 0.2196, 0.0559, 0.8245], ["O", 0.4163, 0.4316, 0.3609], ["O", 0.8106, 0.0573, 0.1183], ["O", 0.8249, 0.8111, 0.1141], ["O", 0.3109, 0.7979, 0.9516], ["O", 0.4376, 0.4434, 0.6795], ["O", 0.1012, 0.4861, 0.2354], ["O", 0.5946, 0.8994, 0.4307], ["O", 0.3479, 0.6961, 0.1986], ["Sc", 0.3985, 0.2947, 0.2383], ["Sc", 0.7719, 0.8728, 0.4748], ["O", 0.4014, 0.6436, 0.5037], ["Sc", 0.9466, 0.9369, 0.1933], ["O", 0.8432, 0.7251, 0.3781], ["O", 0.4701, 0.9953, 0.88], ["Sc", 0.0025, 0.6379, 0.2947], ["Sc", 0.7134, 0.7796, 0.7893], ["O", 0.4357, 0.2381, 0.8532], ["O", 0.1552, 0.0651, 0.5523], ["O", 0.4929, 0.1253, 0.3258], ["O", 0.075, 0.8023, 0.8901], ["O", 0.5486, 0.743, 0.6989], ["O", 0.9064, 0.2138, 0.6194], ["O", 0.0786, 0.7692, 0.5839], ["O", 0.0909, 0.582, 0.0075], ["O", 0.4147, 0.5872, 0.9234], ["O", 0.807, 0.7554, 0.6186], ["Sc", 0.7234, 0.6682, 0.2355], ["Sc", 0.6897, 0.9108, 0.0383], ["O", 0.9572, 0.9669, 0.6638], ["O", 0.3249, 0.4457, 0.1341], ["O", 0.1071, 0.3048, 0.6986], ["O", 0.7505, 0.9487, 0.8494], ["Sc", 0.4382, 0.8312, 0.827], ["O", 0.0518, 0.2611, 0.1447], ["Sc", 0.1784, 0.1255, 0.1795], ["Sc", 0.1831, 0.9362, 0.9591], ["Sc", 0.9516, 0.6967, 0.0171], ["Hf", 0.5855, 0.1424, 0.4979], ["O", 0.608, 0.5605, 0.1307], ["O", 0.5939, 0.1228, 0.6955], ["O", 0.745, 0.0408, 0.556], ["O", 0.869, 0.5699, 0.1639], ["Sc", 0.08, 0.1166, 0.7154], ["O", 0.5915, 0.8033, 0.1831], ["O", 0.8008, 0.304, 0.1378], ["Sc", 0.2806, 0.5455, 0.2831], ["Sc", 0.6767, 0.1714, 0.1927], ["O", 0.3062, 0.9797, 0.1247]]}, "structure_after_r2scan": {"lattice_angstrom": [[11.041, 0.002, 0.052], [0.002, 11.028, 0.29], [0.052, 0.29, 10.78]], "sites_fractional": [["Sc", 0.6765, 0.4162, 0.031], ["O", 0.3172, 0.2172, 0.0834], ["Sc", 0.9656, 0.7988, 0.7379], ["O", 0.9151, 0.9731, 0.3853], ["Sc", 0.5758, 0.3053, 0.74], ["O", 0.9851, 0.2756, 0.389], ["O", 0.4132, 0.1364, 0.5534], ["O", 0.5609, 0.434, 0.8804], ["O", 0.0595, 0.7895, 0.1754], ["Sc", 0.2362, 0.8303, 0.2442], ["Hf", 0.7837, 0.0967, 0.7402], ["Sc", 0.1277, 0.4153, 0.0439], ["O", 0.5686, 0.0337, 0.1113], ["O", 0.8521, 0.6859, 0.8648], ["Sc", 0.2228, 0.6526, 0.5509], ["O", 0.3766, 0.9026, 0.6611], ["O", 0.371, 0.8913, 0.3807], ["Sc", 0.9393, 0.3891, 0.2476], ["Sc", 0.0679, 0.9285, 0.4976], ["O", 0.9023, 0.4763, 0.6501], ["O", 0.9746, 0.3642, 0.9465], ["O", 0.5507, 0.3013, 0.1081], ["Sc", 0.4706, 0.8128, 0.5413], ["Sc", 0.4021, 0.3613, 0.973], ["Sc", 0.3853, 0.0788, 0.7326], ["O", 0.5929, 0.7887, 0.9497], ["Sc", 0.9313, 0.1913, 0.0323], ["Sc", 0.5019, 0.6799, 0.0816], ["O", 0.2795, 0.6034, 0.7257], ["O", 0.921, 0.503, 0.4129], ["O", 0.7304, 0.1855, 0.3633], ["O", 0.666, 0.5656, 0.3973], ["O", 0.048, 0.0404, 0.0797], ["O", 0.1804, 0.6857, 0.3666], ["Sc", 0.2475, 0.4148, 0.7045], ["Hf", 0.5233, 0.4837, 0.4878], ["O", 0.1732, 0.4829, 0.5399], ["Hf", 0.7965, 0.5837, 0.537], ["Sc", 0.2996, 0.0656, 0.4355], ["Sc", 0.4884, 0.5676, 0.7498], ["Sc", 0.4199, 0.0844, 0.0136], ["O", 0.1516, 0.9776, 0.3268], ["Sc", 0.9162, 0.3362, 0.7814], ["O", 0.9391, 0.1393, 0.8494], ["O", 0.248, 0.4247, 0.8929], ["Sc", 0.2454, 0.6299, 0.9053], ["Sc", 0.5175, 0.9372, 0.2787], ["Sc", 0.0173, 0.3835, 0.5309], ["Sc", 0.8794, 0.1441, 0.4542], ["O", 0.6434, 0.5295, 0.6379], ["O", 0.7434, 0.2681, 0.8187], ["O", 0.5999, 0.3168, 0.531], ["O", 0.2631, 0.2048, 0.3238], ["O", 0.2128, 0.0646, 0.8237], ["O", 0.4117, 0.4348, 0.354], ["O", 0.8069, 0.0597, 0.1202], ["O", 0.8264, 0.8139, 0.1158], ["O", 0.273, 0.8058, 0.9185], ["O", 0.4279, 0.4185, 0.6597], ["O", 0.1004, 0.4901, 0.2349], ["O", 0.6072, 0.9006, 0.4399], ["O", 0.3464, 0.6936, 0.1813], ["Sc", 0.4018, 0.2906, 0.2432], ["Sc", 0.7828, 0.8766, 0.4841], ["O", 0.4164, 0.6407, 0.5152], ["Sc", 0.942, 0.9344, 0.1945], ["O", 0.8463, 0.7293, 0.3843], ["O", 0.4629, 0.9869, 0.8756], ["Sc", 0.009, 0.6402, 0.3025], ["Sc", 0.7067, 0.77, 0.8035], ["O", 0.4295, 0.2253, 0.8524], ["O", 0.1617, 0.0638, 0.5582], ["O", 0.5054, 0.1273, 0.3218], ["O", 0.0305, 0.837, 0.899], ["O", 0.5496, 0.7427, 0.7069], ["O", 0.8999, 0.2163, 0.6216], ["O", 0.0869, 0.7684, 0.5984], ["O", 0.0937, 0.5893, 0.9944], ["O", 0.4284, 0.6257, 0.918], ["O", 0.803, 0.7503, 0.6265], ["Sc", 0.735, 0.6668, 0.2369], ["Sc", 0.6938, 0.9168, 0.038], ["O", 0.9555, 0.9685, 0.6523], ["O", 0.3199, 0.4401, 0.1266], ["O", 0.1002, 0.3031, 0.6982], ["O", 0.7552, 0.9414, 0.8456], ["Sc", 0.4315, 0.8229, 0.832], ["O", 0.0546, 0.2664, 0.1487], ["Sc", 0.1787, 0.1267, 0.1837], ["Sc", 0.1623, 0.941, 0.9578], ["Sc", 0.9528, 0.7014, 0.0192], ["Hf", 0.5926, 0.1438, 0.4987], ["O", 0.633, 0.5606, 0.1191], ["O", 0.5982, 0.1284, 0.6987], ["O", 0.7476, 0.0415, 0.561], ["O", 0.8855, 0.5792, 0.1716], ["Sc", 0.0732, 0.1179, 0.7134], ["O", 0.5979, 0.7975, 0.1958], ["O", 0.7998, 0.3094, 0.1293], ["Sc", 0.2774, 0.5418, 0.2695], ["Sc", 0.6753, 0.1741, 0.1905], ["O", 0.2907, 0.9748, 0.1102]]}, "run_times": ["r²SCAN and HSE06 on the channel's crystal in our DFT code (8 atoms): 28 s on 16 vCPUs (AMD EPYC).", "melt and quench of the insulator on the channel with PET-MAD, 10 runs (248 atoms): 587 to 1,002 s each on 16 vCPUs (AMD EPYC, Intel Xeon).", "r²SCAN relaxation of the stack in our DFT code, 10 runs (248 atoms): 270 to 643 s each on 16 vCPUs (AMD EPYC, Intel Xeon).", "melt, quench and vibrations of the glass with PET-MAD, on its energy's gradient, 6 runs (102 atoms): 3,216 to 3,422 s each on 4 vCPUs (AMD EPYC).", "r²SCAN relaxation of the glass in our DFT code, 6 runs (102 atoms): 99 to 364 s each on 16 vCPUs (AMD EPYC, Intel Xeon).", "levels of the glass in our DFT code, once with HSE06 and twice with dielectric-dependent PBE0, 6 runs (102 atoms): 212 to 529 s each on 16 vCPUs (AMD EPYC, Intel Xeon)."]}